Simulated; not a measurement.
{"formula": "Ba2PtAl", "space_group": "R3m", "property": "relaxed structure and formation energy", "method": {"name": "r²SCAN+rVV10", "program": "dft", "known_error": "On layered crystals in our tests, it missed measured formation enthalpies by 0.08 eV per atom and volumes by 1.9% on average. Its competing phases and elements may have used any of our builds. Put on one zero, their energies agreed within 0.13 meV per atom in nine of ten, but about one magnetic run in fifty ended in another state."}, "notes": ["A learned potential took the relaxation's first steps, and DFT finished it. No distortion of lower symmetry was looked for, except any that an order of spins or orbitals brings, so the crystal may be unstable against one.", "In our tests the cohesive energies of 22 transition metals missed by 0.4 eV per atom on average, and a compound carries its elements' errors in proportion.", "The states at the Fermi level are averaged over about 0.1 eV.", "A label such as Ba1 counts that element's sites, in the structure's order.", "The formation energy is relative to bcc Ba, fcc Pt and fcc Al.", "Our list of phases has no other structure of this formula, so none was compared."], "caution": "Some of these results are doubtful; see the notes after them.", "values": {"formation_energy_eV_per_atom": -0.635, "energy_above_hull_meV_per_atom": 50, "cohesive_energy_eV_per_atom": 4.21, "band_gap_eV": 0.0, "states_at_fermi_level_per_eV_per_atom": 0.73, "unenhanced_sommerfeld_coefficient_mJ_per_K2_per_mol_of_atoms": 1.71, "density_g_per_cm3": 5.53, "volume_Å3_per_atom": 37.27, "magnetic_order": "antiferromagnetic", "kind_of_order_is_decided_in_this_method": true, "net_moment_μB_per_formula_unit": 0.0, "dimensions_of_bonding": 2, "is_polar": true, "nearest_neighbours_Å": {"Pt–Al": 2.55, "Ba–Al": 3.41, "Ba–Pt": 3.41}, "neighbours": {"Ba1": "3 Al at 3.41 Å, 3 Pt at 3.41 Å and 7 Ba (6 at 4.43 and 1 at 4.52 Å)", "Ba2": "3 Pt at 3.41 Å, 3 Al at 3.41 Å and 7 Ba (6 at 4.43 and 1 at 4.52 Å)", "Pt": "3 Al at 2.55 Å and 6 Ba at 3.41 Å", "Al": "3 Pt at 2.55 Å and 6 Ba at 3.41 Å"}, "lowest_mixture_of_other_formulas": [{"formula": "Ba3Pt", "space_group": "R-3", "share_of_atoms": 0.5, "formation_energy_eV_per_atom": -0.534, "structure_is_from": "our own calculations"}, {"formula": "BaPtAl2", "space_group": "Cmcm", "share_of_atoms": 0.5, "formation_energy_eV_per_atom": -0.836, "structure_is_by_analogy": true}], "energy_above_that_mixture_meV_per_atom": 50}, "structure": {"cell": {"a": 4.425, "c": 26.37}, "sites": [["Ba", "3a", 0, 0, 0], ["Ba", "3a", 0, 0, 0.1713], ["Pt", "3a", 0, 0, 0.4191], ["Al", "3a", 0, 0, 0.7523]], "relaxed_in": "r²SCAN+rVV10", "before_relaxation": {"source": "a calculated one from the Alexandria database", "space_group": "R3m", "cell": {"a": 4.471, "c": 26.626}, "sites": [["Ba", "3a", 0, 0, 0], ["Ba", "3a", 0, 0, 0.1698], ["Pt", "3a", 0, 0, 0.4183], ["Al", "3a", 0, 0, 0.7516]]}}, "notes_on_the_results": {"notes": ["The hull is built from a list of measured and predicted phases of these elements, in the same method. Most of those were relaxed by a learned potential and then loosely by DFT, which in a few left the potential's cell as it was. Unlike the crystal, the competing phases and elements weren't searched for opposed orders of spins that no one atom holds, which could lower some of them.", "The strongest bonds, judged by their lengths, form layers, and the shortest contact between those is Ba–Ba at 4.98 Å.", "The relaxed crystal is itself among the listed phases, one from Alexandria.", "Each spin is spread over several atoms or lies between them. The spin density's absolute value adds up to 0.85 μB per formula unit, and the moments within atomic spheres, without their signs, to 0.08. The state that counts as parallel spins has a net moment of 0.72 μB per formula unit, though part of that state's own spin density is opposed, so that its absolute value adds up to 0.95. DFT often gives a metal weak moments that the real one lacks, so this one's may not be real.", "In its magnetic order, a distortion strains the crystal by up to 1.8% and shifts atoms by up to 0.03 Å, which is averaged out in the structure that is given.", "Its bands and formation energy have no values with spin–orbit coupling, since the run with it ended with other moments than the run without, which may or may not be the coupling's doing. Those runs have no gap, with the coupling or without it."]}, "run_times": {"relaxation_and_ground_state": ["The learned potential PET-MAD, first guess at the structure, which DFT may not use (4 atoms): 8 s on 4 vCPUs (AMD EPYC).", "r²SCAN+rVV10 single point, 7 runs: from 9 s (4 atoms, 256 k-points, light settings) to 37 s (8 atoms, 128 k-points, spin-polarised, light settings) on 4 vCPUs (AMD EPYC), summing to 2.4 min.", "r²SCAN+rVV10 single point, 2 runs (8 atoms, 128 k-points, spin-polarised, light settings): 17 to 22 s each on 16 vCPUs (AMD EPYC).", "r²SCAN+rVV10 relaxation, 3 runs (4 atoms): from 22 s (1,350 k-points, 7 steps) to 41 s (1,350 k-points, spin-polarised, 4 steps) on 16 vCPUs (AMD EPYC), summing to 90 s.", "r²SCAN+rVV10 relaxation (4 atoms, 338 k-points, 6 steps): 19 s on 4 vCPUs (AMD EPYC).", "r²SCAN+rVV10 single point, 10 runs (spin-polarised, light settings): from 18 s (4 atoms, 100 k-points) to 89 s (8 atoms, 64 k-points) on 4 vCPUs (Intel Xeon), summing to 8.0 min.", "r²SCAN+rVV10 single point, 3 runs (8 atoms, spin-polarised): from 2.5 min (864 k-points) to 8.3 min (968 k-points) on 16 vCPUs (Intel Xeon), summing to 14 min.", "r²SCAN+rVV10 single point (8 atoms, 864 k-points, spin-polarised): 25 min on 4 vCPUs (Intel Xeon).", "r²SCAN+rVV10 relaxation (8 atoms, 864 k-points, spin-polarised, 8 steps): 8.9 min on 16 vCPUs (Intel Xeon).", "r²SCAN+rVV10 single point with band energies (8 atoms, 864 k-points, bands at 234 k-points, spin-polarised): 4.0 min on 16 vCPUs (Intel Xeon).", "r²SCAN+rVV10 single point with density of states (8 atoms, 72 k-points, 576-point k-mesh for the density of states, spin-polarised): 67 s on 16 vCPUs (Intel Xeon).", "r²SCAN+rVV10+SOC single point with density of states (8 atoms, 72 k-points, 576-point k-mesh for the density of states): 4.2 min on 16 vCPUs (Intel Xeon).", "Together these used 12 vCPU-hours."]}}